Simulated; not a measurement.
{"formula": "Cu4Ga3AlSe8", "space_group": "P1", "property": "Pockels effect", "method": {"name": "r²SCAN perturbation theory for χ⁽²⁾, the Raman tensors, the Born charges and the vibrations at Γ, in a clamped cell at 0 K and at low optical frequency", "program": "The DFT code, with our own scripts for combining those by Veithen, Gonze and Ghosez's formula", "known_error": "In our tests on three crystals whose gaps in r²SCAN are under 1.5 eV, CdSe's r was 0.9 times the measured one, GaAs's 1.4 times, and CuCl's had the wrong sign."}, "notes": ["r is in Voigt's notation, with x along a and y in the plane of a and b. Symmetry gives the entries that aren't listed, and all change sign in the inverted crystal.", "Each largest value is over all polarisations of the light and directions of the field. The field's sense, which isn't given, is the one that makes r positive, and its parts' signs follow that.", "A field E changes the refractive index n by −n³rE/2.", "Copper's filled 3d levels lie too high in r²SCAN, which often makes the gap far too narrow, so the electrons' response may be several times too large.", "The electrons' and the ions' parts are given for the six largest entries only.", "The remaining notes are on the crystal's structure and ground state.", "r²SCAN puts Cu's and Ag's filled d levels too high, so such a compound's gap is typically 0.6 to 1.1 eV too narrow, and can close."], "values": {"largest_r_pm_per_V": 3.48, "largest_n3r_pm_per_V": 90.3, "largest_n3r_over_the_permittivity_along_the_field_pm_per_V": 8.22, "of_the_largest_r": {"light_polarised": "at θ = 76° from z and φ = 55° from x", "field": "at θ = 73° from z and φ = 52° from x", "electrons_part_pm_per_V": 2.85, "ions_part_pm_per_V": 0.63, "clamped_permittivity_along_the_field": 11.0, "vibrations_that_give_most": [{"frequency_cm-1": 191, "part_pm_per_V": 0.24, "kinetic_energy": "64% on Se and 35% on Cu"}, {"frequency_cm-1": 238, "part_pm_per_V": -0.22, "kinetic_energy": "51% on Se and 48% on Ga"}, {"frequency_cm-1": 191, "part_pm_per_V": 0.21, "kinetic_energy": "66% on Se and 31% on Cu"}]}, "r_pm_per_V": {"r21": 2.48, "r31": -2.4, "r62": 2.4, "r53": -2.33, "r63": 1.79, "r41": 1.74, "r52": 1.61, "r22": 0.12, "r12": -0.12, "r61": -0.12, "r33": -0.11, "r42": 0.09, "r23": 0.08, "r51": 0.07, "r13": 0.06, "r32": 0.04, "r43": 0.04, "r11": 0.04}, "electrons_parts_pm_per_V": {"r21": 1.99, "r31": -1.93, "r62": 1.99, "r53": -1.94, "r63": 1.39, "r41": 1.4}, "ions_parts_pm_per_V": {"r21": 0.49, "r31": -0.47, "r62": 0.41, "r53": -0.4, "r63": 0.39, "r41": 0.35}, "refractive_indices_for_light_polarised": {"at θ = 83° from z and φ = −175° from x": 2.959, "at θ = 22° from z and φ = 77° from x": 2.959, "at θ = 70° from z and φ = −83° from x": 2.968}}, "structure": {"cell": {"a": 5.605, "b": 6.813, "c": 10.452, "alpha": 89.42, "beta": 74.45, "gamma": 65.71}, "sites": [["Cu", "1a", 0, 0, 0], ["Cu", "1a", 0.1232, 0.1251, 0.6245], ["Cu", "1a", 0.4986, 0.4992, 0.4999], ["Cu", "1a", 0.6257, 0.624, 0.1252], ["Ga", "1a", 0.3736, 0.3749, 0.8749], ["Ga", "1a", 0.7487, 0.7499, 0.7501], ["Ga", "1a", 0.8751, 0.8743, 0.3748], ["Al", "1a", 0.2499, 0.2493, 0.2497], ["Se", "1a", 0.0655, 0.812, 0.5624], ["Se", "1a", 0.1893, 0.9377, 0.1865], ["Se", "1a", 0.3076, 0.0626, 0.812], ["Se", "1a", 0.435, 0.1882, 0.4369], ["Se", "1a", 0.5621, 0.3117, 0.0637], ["Se", "1a", 0.688, 0.4356, 0.6857], ["Se", "1a", 0.8131, 0.5594, 0.3124], ["Se", "1a", 0.9346, 0.6895, 0.9395]], "relaxed_in": "r²SCAN", "starting_structure": "a guess, made by putting other elements into another crystal's structure, and relaxing or resizing it with learned potentials"}, "ground_state": {"method": "r²SCAN", "program": "dft", "energy_above_hull_meV_per_atom": 1, "magnetic_order": "none"}, "notes_on_the_results": {"notes": ["The electrons' response keeps r²SCAN's own gap, which is about 0.8 eV on its k-mesh, though a mesh can miss the band edges. The cell is clamped, as above its acoustic resonances, so the part that a piezoelectric strain adds is left out.", "The product n³r is largest for about the same light and field as r.", "The ratio of n³r to the clamped permittivity along the field is largest for about the same light and field as r."]}, "run_times": {"this_property": ["r²SCAN DFPT Raman tensors and χ⁽²⁾ with their ground state (16 atoms, 48 k-points, 192-point k-mesh for the density and further k-points of its own for the field's response): 88 min on 16 vCPUs (AMD EPYC).", "r²SCAN DFPT Γ-point phonons, permittivity and Born charges with their ground state (16 atoms, 126 k-points, further k-points of its own for the field's response): 11 min on 16 vCPUs (AMD EPYC).", "Together these used 26 vCPU-hours."]}}